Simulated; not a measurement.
{"formula": "Ag2Zn(CO3)2", "space_group": "R-3", "property": "electric field gradients and quadrupole couplings", "method": {"name": "r²SCAN", "program": "dft", "known_error": "In our tests on 74 crystals, 83 quadrupole couplings of various elements lay typically 10% from the measured ones, and within 25% four times in five, though small ones can be far off."}, "notes": ["The gradients are for atoms at rest. Vzz is the tensor's principal value of largest size. A coupling is the size of eQVzz/h, for the isotope's tabulated quadrupole moment Q (Stone, IAEA, INDC(NDS)-0833, 2021).", "The remaining notes are on the crystal's structure and ground state.", "r²SCAN puts Cu's and Ag's filled d levels too high, so such a compound's gap is typically 0.8 to 1.5 eV too narrow, and can close."], "caution": "Some of these results are doubtful; see the notes after them.", "structure": {"cell": {"a": 4.954, "c": 17.21}, "sites": [["Ag", "6c", 0, 0, 0.1937], ["Zn", "3a", 0, 0, 0], ["C", "6c", 0, 0, 0.4036], ["O", "18f", 0.0585, 0.2842, 0.5949]], "relaxed_in": "r²SCAN", "starting_structure": "a calculated one, made by putting other elements into a structure from the Materials Project or the Crystallography Open Database and relaxing it with the learned potential PET-OMat"}, "values": {"sites": {"Ag": {"Vzz_1e21_V_per_m2": 0.84, "asymmetry": 0.0}, "Zn": {"Vzz_1e21_V_per_m2": 0.47, "asymmetry": 0.0, "Vzz_axis": "along c", "isotope": "67Zn", "quadrupole_coupling_size_MHz": 1.38, "highest_NQR_line_MHz": 0.413}, "C": {"Vzz_1e21_V_per_m2": 2.87, "asymmetry": 0.0}, "O": {"Vzz_1e21_V_per_m2": -12.3, "asymmetry": 1.0, "isotope": "17O", "quadrupole_coupling_size_MHz": 7.64, "highest_NQR_line_MHz": 2.02}}}, "ground_state": {"method": "r²SCAN", "program": "dft", "energy_above_hull_meV_per_atom": 35, "magnetic_order": "none"}, "notes_on_the_results": {"notes": ["Where the asymmetry is near 1, Vzz's sign and axis say little."]}, "run_times": {"this_property": ["r²SCAN single point with electric field gradients (11 atoms, 320 k-points): 16 s on 4 vCPUs (AMD EPYC)."]}}